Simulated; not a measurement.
{"series": "cyclo[C(CHCH2)CHCHCHCHCH]* + O* → cyclo[C(CHCH)CHCHCHCHCH]* + OH*, on the clean faces of conductors", "what_changes": "the face", "about": "These values are gathered from the members' own records, and the series may have further members that aren't given here. A pair of members is compared in the methods that have both. The methods disagree on it if two put it in opposite orders, each by more than any stated margin, and it's otherwise too close to tell if one is within that margin. Signs are counted likewise. A percentage is null where the mean size is within the margin. Agreement between methods doesn't show that they're right.", "quantities": [{"quantity": "the reaction's energy, in eV", "methods_and_checks": ["Plane-wave PAW DFT. rev-vdW-DF2 made the structures and vibrations, from starts that learned potentials proposed, and r²SCAN+rVV10, optB88-vdW and RPBE are single points on those structures. optB88-vdW is close kin to rev-vdW-DF2, so their agreement shows little, and RPBE has no dispersion, so it binds large fragments too weakly. A star marks what is adsorbed. Each fragment is alone in its cell on a clean face, where a film that grows is crowded and rough. Energies are electronic, with no zero-point energy unless they say so. Against 9 binding energies of H, O and small molecules on Ru, Rh and Ir, derived from measurements, the mean absolute error was 0.33 eV (29% of the mean size) in rev-vdW-DF2, 0.49 (43%) in r²SCAN+rVV10, 0.33 (29%) in optB88-vdW and 0.29 (25%) in RPBE. In rev-vdW-DF2, all of them were too strong. RPBE's error is mostly that of NH₃ and two alkanes, which it binds too weakly or not at all. In rev-vdW-DF2, 7 differences between them of over 0.2 eV (0.61 on average) were 25% off, and 100% had the right sign. So rev-vdW-DF2 missed our pass mark (0.2 eV and 25%, with differences under 50% off and 85% right in sign). Trends between faces are barely tested. No measured case had a halogen, a precursor or a large ligand, or was on Mo or a compound."], "members": [{"member": "Mo(110)", "rev-vdW-DF2": 0.83, "r²SCAN+rVV10": 0.84, "optB88-vdW": 0.89, "RPBE": 0.89}, {"member": "Mo(111)", "rev-vdW-DF2": 0.59, "r²SCAN+rVV10": 0.57, "optB88-vdW": 0.66, "RPBE": 0.49}, {"member": "Mo(321)", "rev-vdW-DF2": 0.54, "r²SCAN+rVV10": 0.54, "optB88-vdW": 0.59, "RPBE": 0.5}, {"member": "Ru(0001)", "rev-vdW-DF2": 0.51, "r²SCAN+rVV10": 0.55, "optB88-vdW": 0.54, "RPBE": 0.49}, {"member": "Ru(10-11)", "rev-vdW-DF2": 0.38, "r²SCAN+rVV10": 0.34, "optB88-vdW": 0.39, "RPBE": 0.44}, {"member": "Ru(10-15)", "rev-vdW-DF2": 0.26, "r²SCAN+rVV10": 0.24, "optB88-vdW": 0.37, "RPBE": 0.47}], "agreement": {"margin": 0.05, "all methods but RPBE": {"on_each_member's_sign": {"agree": 6, "disagree": 0}, "on_each_pair's_order": {"agree": 11, "disagree": 0, "too_close_to_tell": 4}}, "all methods": {"on_each_member's_sign": {"agree": 6, "disagree": 0}, "on_each_pair's_order": {"agree": 6, "disagree": 0, "too_close_to_tell": 9}}, "r²SCAN+rVV10 against rev-vdW-DF2": {"on_each_member's_sign": {"agree": 6, "disagree": 0}, "on_each_pair's_order": {"agree": 12, "disagree": 0, "too_close_to_tell": 3}, "mean_difference": -0.005, "mean_absolute_difference_as_percent_of_the_mean_size": 4.2, "mean_absolute_difference_in_changes_between_members_as_percent_of_their_mean_size": 14.5}, "optB88-vdW against rev-vdW-DF2": {"on_each_member's_sign": {"agree": 6, "disagree": 0}, "on_each_pair's_order": {"agree": 12, "disagree": 0, "too_close_to_tell": 3}, "mean_difference": 0.055, "mean_absolute_difference_as_percent_of_the_mean_size": 10.6, "mean_absolute_difference_in_changes_between_members_as_percent_of_their_mean_size": 17.9}, "RPBE against rev-vdW-DF2": {"on_each_member's_sign": {"agree": 6, "disagree": 0}, "on_each_pair's_order": {"agree": 6, "disagree": 0, "too_close_to_tell": 9}, "mean_difference": 0.0283, "mean_absolute_difference_as_percent_of_the_mean_size": 15.8, "mean_absolute_difference_in_changes_between_members_as_percent_of_their_mean_size": 55.0}}}, {"quantity": "the barrier, as the rise from the reactants to the highest of them, the top and the products, in eV", "methods_and_checks": ["Plane-wave PAW DFT. rev-vdW-DF2 made the structures and vibrations, from starts that learned potentials proposed, and r²SCAN+rVV10, optB88-vdW and RPBE are single points on those structures. optB88-vdW is close kin to rev-vdW-DF2, so their agreement shows little, and RPBE has no dispersion, so it binds large fragments too weakly. A star marks what is adsorbed. Each fragment is alone in its cell on a clean face, where a film that grows is crowded and rough. Energies are electronic, with no zero-point energy unless they say so. Against 15 barriers of small molecules on Ru, Rh, Ir and NiAl, derived from measurements (three are those of functionals that match molecular beams, one of them RPBE), the mean absolute error was 0.41 eV (46% of the mean size) in rev-vdW-DF2, 0.50 (55%) in r²SCAN+rVV10, 0.35 (39%) in optB88-vdW and 0.16 (18%) in RPBE. On average rev-vdW-DF2 put the 7 from the gas 0.56 eV (77%) too low, the 5 splittings on the surface 0.29 eV (31%) too low and the 3 recombinations 0.28 eV (22%) too high. In rev-vdW-DF2, 29 differences between them of over 0.2 eV (0.87 on average) were 58% off, and 86% had the right sign. So rev-vdW-DF2 missed our pass mark (0.2 eV and 25%, with differences under 50% off and 85% right in sign). RPBE met it. Trends between faces are barely tested. No measured case had a halogen, a precursor or a large ligand, or was on Mo or a silicide."], "members": [{"member": "Mo(110)", "rev-vdW-DF2": 1.36, "r²SCAN+rVV10": 1.44, "optB88-vdW": 1.43, "RPBE": 1.44}, {"member": "Mo(111)", "rev-vdW-DF2": 1.04, "r²SCAN+rVV10": 1.08, "optB88-vdW": 1.1, "RPBE": 0.96}, {"member": "Mo(321)", "rev-vdW-DF2": 1.44, "r²SCAN+rVV10": 1.48, "optB88-vdW": 1.56, "RPBE": 1.62}, {"member": "Ru(0001)", "rev-vdW-DF2": 1.52, "r²SCAN+rVV10": 1.67, "optB88-vdW": 1.58, "RPBE": 1.53}, {"member": "Ru(10-11)", "rev-vdW-DF2": 1.41, "r²SCAN+rVV10": 1.49, "optB88-vdW": 1.47, "RPBE": 1.5}, {"member": "Ru(10-15)", "rev-vdW-DF2": 1.56, "r²SCAN+rVV10": 1.63, "optB88-vdW": 1.69, "RPBE": 1.87}], "agreement": {"margin": 0.05, "all methods but RPBE": {"on_each_member's_sign": {"agree": 6, "disagree": 0}, "on_each_pair's_order": {"agree": 10, "disagree": 0, "too_close_to_tell": 5}}, "all methods": {"on_each_member's_sign": {"agree": 6, "disagree": 0}, "on_each_pair's_order": {"agree": 9, "disagree": 1, "too_close_to_tell": 5}}, "r²SCAN+rVV10 against rev-vdW-DF2": {"on_each_member's_sign": {"agree": 6, "disagree": 0}, "on_each_pair's_order": {"agree": 11, "disagree": 0, "too_close_to_tell": 4}, "mean_difference": 0.0767, "mean_absolute_difference_as_percent_of_the_mean_size": 5.5, "mean_absolute_difference_in_changes_between_members_as_percent_of_their_mean_size": 21.9}, "optB88-vdW against rev-vdW-DF2": {"on_each_member's_sign": {"agree": 6, "disagree": 0}, "on_each_pair's_order": {"agree": 11, "disagree": 0, "too_close_to_tell": 4}, "mean_difference": 0.0833, "mean_absolute_difference_as_percent_of_the_mean_size": 6.0, "mean_absolute_difference_in_changes_between_members_as_percent_of_their_mean_size": 17.4}, "RPBE against rev-vdW-DF2": {"on_each_member's_sign": {"agree": 6, "disagree": 0}, "on_each_pair's_order": {"agree": 10, "disagree": 1, "too_close_to_tell": 4}, "mean_difference": 0.0983, "mean_absolute_difference_as_percent_of_the_mean_size": 9.0, "mean_absolute_difference_in_changes_between_members_as_percent_of_their_mean_size": 79.4}}}]}